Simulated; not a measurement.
{"formula": "B2AsP", "space_group": "P-4m2", "property": "point defect", "of": {"defect": "interstitial P"}, "method": {"name": "r²SCAN supercell at one k-point, searched from several starting structures in PBEsol, corrected for its size, and set against HSE06's band edges", "program": "VASP 6.6.1, with our DFT code for the band edges and the permittivity, and pydefect 0.10.1 for the correction"}, "notes": ["Charges from +1 to −3 were calculated, in a supercell of 68 atoms whose images lie 9.9 Å apart. There, at one mean-value k-point, away from Γ, VASP relaxed 16 defect structures with PBEsol, and then, with r²SCAN, the best at each charge that the defect held. A relaxation stops, often at its first step in the second functional, once it is predicted to gain under 4 meV more in the first or 8 meV in the second, and that gain is counted. One that runs out of steps may have up to 50 meV left. The size correction (after Kumagai and Oba) uses a static permittivity of 9.1 to 9.2 by axis.", "Each charge's spin was chosen at a k-point that splits degenerate levels, and in PBEsol unless another came close there, so a higher one may be the true one. Only its likeliest places were calculated, so a lower one may have been missed. Only the nearest neighbours are listed, so longer bonds may be left out.", "The remaining notes are on the crystal's structure and ground state.", "The gap in r²SCAN is typically 20 to 30% too narrow, by our tests."], "caution": "Some of these results are doubtful; see the notes after them.", "values": {"host_band_gap_eV": 1.8, "stable_charges": null, "transition_levels": [{"charges": "0/-1", "above_valence_band_eV": 0.96, "below_conduction_band_eV": 0.85}], "formation_energy_with_fermi_level_at_valence_band_top_eV": {"0": 7.13, "-1": 8.08}, "formation_energy_with_fermi_level_in_mid_gap_eV": 7.13, "growth_for_these_energies": {"favours_the_defect": "most", "chemical_potentials_from_elements_at_0_K_eV": {"P": -0.71}, "in_equilibrium_with": ["the phases into which the crystal would decompose, in its place", "solid BP from the Materials Project", "solid B₆P from the Materials Project"]}, "unpaired_electrons": {"0": 1, "-1": 0}, "capture_of_a_carrier": {"charge_before": -1, "captures": "hole", "zero_phonon_line_eV": 0.96, "relaxation_energy_eV": 0.31, "mean_phonon_energy_meV": 27, "huang_rhys_factor": 11.3, "classical_barrier_to_nonradiative_capture_eV": 0.34, "emission_peak_if_radiative_eV": 0.65, "emission_width_at_300_K_eV": 0.31}}, "structure": {"cell": {"a": 3.293, "c": 4.661}, "sites": [["B", "2g", 0, 0.5, 0.2624], ["As", "1a", 0, 0, 0], ["P", "1c", 0.5, 0.5, 0.5]], "relaxed_in": "r²SCAN", "starting_structure": "a calculated one from the Alexandria database"}, "ground_state": {"method": "r²SCAN", "program": "our DFT code", "energy_above_hull_meV_per_atom": 29, "magnetic_order": "none"}, "notes_on_the_results": {"notes": ["Aligned by the mean electrostatic potential, HSE06's valence-band top lies 0.34 eV below r²SCAN's, and its conduction-band bottom 0.16 eV above r²SCAN's, whose gap is 1.31 eV with the supercell's settings. Unless it is said below, a deep level stays put while those edges move, so its depth changes by that edge's shift.", "It isn't known whether the defect can turn positive.", "At a charge of −1, it has 2 B at 1.87 to 1.90 Å and 1 P at 1.97 Å, and one P atom has moved 1.0 Å away from it. At a charge of 0, with one unpaired electron and 50% of the atoms' spin on two P, it has 2 B at 1.86 to 1.92 Å and 1 P at 1.96 Å, and one P atom has moved 1.0 Å away from it.", "At a charge of +1 it or the atoms near it can rearrange, but the best such structure that was found misses being stable by 0.28 eV where it comes nearest: it has 2 B at 1.83 to 2.22 Å and 1 P at 1.97 Å, and one P atom has moved 1.0 Å away from it.", "These energies put the crystal 29 meV per atom above its competing phases of other formulas, which is within the functional's error, so it is taken as level with them, which narrows the chemical potentials' range or fixes them. From its element at 0 K, whatever else that would form, it costs 0.71 eV less.", "At a charge of −1 the defect can capture a hole from the valence-band top, which frees 0.96 eV. The atoms then move, by 4.4 amu^½ Å in mass-weighted distance, and give 0.31 eV to phonons, so the emission peaks at 0.65 eV. By the forces that set off that motion, the phonons' mean energy is 27 meV, and so the Huang–Rhys factor is 11. That makes the band 0.22 eV wide at half its height in the cold, and 0.31 eV at 300 K. The two states' parabolas cross 0.34 eV up, which is the classical barrier to capture without light. Any error in HSE06's gap passes into these energies. Stiff modes rule the phonons' mean energy, so the Huang–Rhys factor is a lower bound. In our tests in GaN, this method's emission peaks were 0.15 to 0.9 eV too low.", "A separate search, for the crystal's doping limits, found this defect lower, with a formation energy at the valence-band top of 6.90 eV at a charge of +1. So which charges are stable isn't settled, nor is any level or energy that this undercuts.", "These numbers aren't settled, and are only for information. The charges that came out stable are 0 and −1. With the Fermi level at the valence-band top, the formation energy came out at 7.41 eV at a charge of +1."], "on_the_method": {"known_error": "This sort of defect wasn't checked systematically, but donors' levels deeper than 0.1 eV were 0.4 eV from measured ones on average, and anion vacancies' 0.6 eV; formation energies were 0.5 eV off for Schottky and Frenkel pairs, nearly all in halides, and a like calculation of neutral oxygen vacancies was 0.8 eV off."}}, "run_times": {"this_property": ["Our DFT code, r²SCAN single point (4 atoms, 245 k-points): 5 s on 4 vCPUs (Intel Xeon).", "Our DFT code, HSE06 single point with band energies (4 atoms, 256 k-points, bands at 3 k-points): 16 s on 16 vCPUs (Intel Xeon).", "Our DFT code, r²SCAN single point with band energies (4 atoms, 567 k-points, bands at 4 k-points): 7 s on 4 vCPUs (Intel Xeon).", "Our DFT code, r²SCAN DFPT Γ-point phonons, permittivity and Born charges with their ground state (4 atoms, 490 k-points, 1,690-point k-mesh for the density and further k-points of its own for the field's response): 53 s on 4 vCPUs (AMD EPYC).", "pydefect, finite-size charge corrections, 20 runs: 2 to 4 s each on 4 vCPUs, summing to 55 s.", "Its runs, timed or not, include those on the perfect crystal, and any on an element, but not those behind its hull of competing phases."]}}